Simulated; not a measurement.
{"reaction": "[Ge(OH)₆]²⁻ + C₄H₆O₅ ⇌ [Ge(C₄H₃O₅)(OH)₃]²⁻ + 3 H₂O", "what": "Exchange of hydroxide, oxide or water for C₄H₆O₅, to give Ge(IV) with 1 × L-malate, at a net charge of −2", "ligand": {"name": "L-malate", "as_a_neutral_molecule": "C₄H₆O₅", "SMILES_without_its_movable_protons,_and_with_its_donors_numbered": "[O-:1][C@@H](CC([O-:4])=[O:5])C([O-:2])=[O:3]"}, "about": "An equilibrium in water at 25 °C and infinite dilution, of the sort that decides what wet etches, cleans and polishes dissolve and keep in solution. A complex here has one central atom, and is given in its lowest form found, with whatever number of bound waters that has. Ions and ligands are crossed to fill series, so many of these species would really precipitate, polymerise or react further, or form too slowly to be seen, and none of that is considered.", "series": ["Exchange of hydroxide, oxide or water for C₄H₆O₅, to give M(IV) with 1 × L-malate, at a net charge of −2", "Exchange of hydroxide, oxide or water for L, with a charge of 0, to give Ge(IV) with 1 × L, at a net charge of −2", "Exchange of hydroxide, oxide or water for C₄H₆O₅, to give Ge(IV) with n × L-malate, at a net charge of −2", "Exchange of hydroxide, oxide or water for C₄H₆O₅, to give Ge(IV) with 1 × L-malate, at a net charge of q"], "method": {"solvent": "There are two models of the water, both inside a continuum. The fuller one gives each solute 12 explicit outer waters, beyond any that are bound to its centre. The other has no outer waters. The continuum has no hydrogen bonds, and hydrates small or highly charged ions too weakly, so without outer waters a reaction that neutralises charge is often too favourable by many powers of ten.", "structures": "The learned potential OrbMol-v2, with a cheap continuum and corrections from DFT, searched the number of bound waters, the donors, the protons' places, the shape and the conformation. The lowest forms were then relaxed in B3LYP-D4 by PySCF, in C-PCM water with SMD's radii, with def2-SVP on H to F, def2-TZVP on heavier atoms (less the main groups' f functions), and diffuse functions on N, chalcogens and halogens. They were ranked by their free energy in ωB97M-V, the main method, less 8 kJ/mol for each bound water, which is our estimate of its gain from outer waters. The lowest was given outer waters, as were any close second and any likely form with one or two more bound waters, which may last only among outer ones. The lowest of those was then taken, by that method and the potential's vibrations, or by DFT's own where those were in doubt. It's used in every method. The model with no outer waters uses the form from which that cluster was begun, which needn't be its own lowest. Except under its clusters, a species is described below as it is with no outer waters.", "outer_waters": "The learned potential searched about 250 arrangements of the outer waters on that form, and B3LYP-D4 relaxed the whole of the likeliest cluster in which the solute keeps its protons and ligands. Its vibrations are from one-sided differences of DFT's forces, less the potential's estimate of their anharmonic error. A solute X has the chemical potential of X(H₂O)₁₂, less that of (H₂O)₁₂ at a twelfth of the liquid's concentration. One minimum so stands for the liquid's many arrangements. Bound waters may come off as it relaxes, which leaves more than 12 outer ones, and those further ones are subtracted at water's own chemical potential. The solute's conformation isn't searched again among the waters, so it may keep an inner hydrogen bond that they would really open. A free ligand, or an ion with only water's ligands, usually has the mean of two or three independent searches. Any CCSD(T) value with outer waters is ωB97M-V's, plus what CCSD(T) changes in the reaction without them, in which each proton is for this counted as H₃O⁺ less H₂O. There is none if a species has another form among the waters.", "free_energies": "All methods share the terms for nuclear motion: a rigid rotor with B3LYP-D4's unscaled harmonic vibrations, from differences of its forces, with Grimme's free-rotor entropy for modes under about 100 cm⁻¹. Small imaginary wavenumbers, which waters' nearly free turns often give, count as real. The terms include the spin's multiplicity and the symmetry number, which for a complex and its clusters is that of its donors on the nearest ideal polyhedron, halved if it's chiral and its ligand isn't. A linear complex has the whole molecule's, if that is larger. Other forms, conformers and orbital degeneracy aren't counted. Solutes are at 1 mol/L, and water is the pure liquid.", "energies": "Final energies are single points by PySCF, in the def2-TZVPD basis with density fitting, in SMD's continuum of water at 25 °C, with SMD18's radii for Br and I and at least 2 Å for each metal. Elements past Kr have def2's scalar-relativistic core potentials, and there is no other relativity, no spin–orbit coupling and no counterpoise correction. The second continuum is C-PCM, with 1.2 times the van der Waals radii (1.32 Å for H, and at least 2.4 Å for metals) and no surface tensions. The values in a vacuum are on the same structures. There most ions with two or more negative charges don't bind their last electrons, which only the basis holds in. CCSD(T) is a composite estimate of its basis limit in a vacuum, with ωB97M-V's solvation energy added: Hartree–Fock in quadruple zeta, MP2's correlation extrapolated from triple and quadruple zeta (both by PySCF), and Psi4's DLPNO-CCSD(T) less its local MP2 in triple zeta, with its normal cut-offs, but for a tight one on pairs and looser ones on triples. The bases are jun-cc-pV(n+d)Z for H, B to F and Al to Cl, cc-pwCVnZ for the d block, and aug-cc-pwCVnZ less its highest diffuse shell for the heavier p block, with core potentials from Cu on. The d block's outer cores and the heavier p block's d shells are correlated, and other cores are frozen. On 14 small reactions of ours, the local approximation was 0.014 eV (0.6% of their mean size) from canonical CCSD(T) on average, and at most 0.04 eV (3%), and bound every complex a little too weakly.", "water": "With outer waters, a water molecule's chemical potential is the step from (H₂O)₁₂ to (H₂O)₁₃, by the means of about 16 searches of each. Without them, it's that of one molecule in the continuum, at 55.34 mol/L.", "properties": "Charges, spins and Wiberg's bond orders are of ωB97M-V's orbitals in SMD, in intrinsic atomic orbitals that are built on the free atoms' Hartree–Fock orbitals. The frontier levels are that calculation's too, where the lowest empty one is often a diffuse state, and the dipole is about the centre of mass.", "tests": "Of 464 species that were searched again with twice the starts, 13 came out over 14 kJ/mol lower with outer waters, which is 2.5 powers of ten in a constant, and 13 as much higher. The largest fall was 25 kJ/mol. Of 925 searches of outer waters on ions that had several, 1 ended over 25 kJ/mol above their middle one, or the lower of two. Such a stray is left out, but wouldn't be noticed in a complex with a ligand, which nearly always has only one. In 189 reactions with no outer waters, ωB97M-V/def2-QZVPPD was 2.9 kJ/mol from the main method on average (4.2% of their free energies' mean size). In 189 reactions with no outer waters, ωB97M-V by Psi4 was 0.9 kJ/mol from the main method on average (1.3% of their free energies' mean size).", "runs": "The runs below include those on rival forms, whose warnings needn't apply to the forms that are used."}, "results": [{"model": "with 12 outer waters", "equation": "[Ge(OH)₆]²⁻ + C₄H₆O₅ ⇌ [Ge(C₄H₃O₅)(OH)₃]²⁻ + 3 H₂O", "known_error": "We found too few measured constants of this sort to check it. As a rough guide, this is the check of our binding constants. Against 553 binding constants that were measured, or follow from measured constants, ωB97M-V's values with 12 outer waters were 2.5 powers of ten off on average (50% of their mean size), with a mean error of +1.8.", "scatter": "Independent searches of one solute's outer waters scatter by about 6 kJ/mol, which here is a standard deviation of about 1.3 in the value.", "log₁₀ K of exchange": {"ωB97M-V": 15.5, "PBE0-D3(BJ)": 18.4, "r²SCAN-D4": 13.8, "CCSD(T)": 19.1}, "agreement": "The 4 methods agree in sign, and span 5.3, or 34% of ωB97M-V's value. They share the structures and the model of the water, whose errors aren't in that spread."}, {"model": "with no outer waters", "equation": "[Ge(OH)₆]²⁻ + C₄H₆O₅ ⇌ [Ge(C₄H₃O₅)(OH)₃]²⁻ + 3 H₂O", "known_error": "We found too few measured constants of this sort to check it. As a rough guide, this is the check of our binding constants. Against 553 binding constants that were measured, or follow from measured constants, ωB97M-V's values with no outer waters were 9.3 powers of ten off on average (185% of their mean size), with a mean error of +9.3.", "log₁₀ K of exchange": {"ωB97M-V": 25.1, "PBE0-D3(BJ)": 27.0, "r²SCAN-D4": 24.7, "LC-ωPBE-D3(BJ)": 27.4, "CCSD(T)": 28.7}, "agreement": "The 5 methods agree in sign, and span 4.0, or 16% of ωB97M-V's value. They share the structures and the model of the water, whose errors aren't in that spread.", "in_another_continuum": {"ωB97M-V in C-PCM": 29.8}}], "free_energy's_parts_kJ_per_mol": {"ωB97M-V energy in a vacuum": -242.6, "ωB97M-V SMD solvation": 143.2, "B3LYP-D4 nuclear motion, with spin and symmetry": -43.8, "total with no outer waters": -143.2, "ωB97M-V change to the model with outer waters": 54.8, "total with 12 outer waters": -88.4}, "species": [{"species": "[Ge(OH)₆]²⁻", "spin": "singlet", "coordination_number": 6, "shape": "octahedral", "bonds_to_the_centre": [{"donor": "OH", "B3LYP-D4_lengths_Å": [1.923, 1.923, 1.924, 1.924, 1.924, 1.924], "ωB97M-V_bond_orders": [0.54, 0.54, 0.54, 0.54, 0.54, 0.54]}], "ωB97M-V_charges_e": {"Ge": 1.64, "OH, on average": -0.61}, "most_positive_proton": {"on": "O", "ωB97M-V_charge_e": 0.369, "B3LYP-D4_bond_length_Å": 0.968}, "ωB97M-V_levels_eV": {"highest filled": -9.726, "lowest empty": 0.835}, "ωB97M-V_dipole_D": 0.03, "ωB97M-V_SMD_solvation_energy_kJ_per_mol": -951.3, "CCSD_T1_diagnostic": 0.0153, "B3LYP-D4_zero_point_energy_kJ_per_mol": 206.8, "B3LYP-D4_symmetric_stretch_of_the_bonds_to_the_centre_cm⁻¹": 544, "symmetry_number": 24, "searched": {"relaxations by the learned potential": 264, "constitutions ranked by DFT": 7, "forms that DFT began to relax": 6}, "its_clusters_with_outer_waters": [{"hydrogen_bonds_given_to_the_outer_waters": 4, "hydrogen_bonds_taken_from_them": 10, "ωB97M-V_charge_on_them_e": -0.78, "B3LYP-D4_bonds_to_the_centre_Å": {"OH": [1.905, 1.908, 1.915, 1.922, 1.926, 1.935]}, "ωB97M-V_chemical_potential_less_that_with_no_outer_waters_kJ_per_mol": -42.0}, {"hydrogen_bonds_given_to_the_outer_waters": 4, "hydrogen_bonds_taken_from_them": 10, "ωB97M-V_charge_on_them_e": -0.8, "B3LYP-D4_bonds_to_the_centre_Å": {"OH": [1.906, 1.907, 1.912, 1.922, 1.925, 1.933]}, "ωB97M-V_chemical_potential_less_that_with_no_outer_waters_kJ_per_mol": -44.6}, {"hydrogen_bonds_given_to_the_outer_waters": 2, "hydrogen_bonds_taken_from_them": 10, "ωB97M-V_charge_on_them_e": -0.8, "B3LYP-D4_bonds_to_the_centre_Å": {"OH": [1.903, 1.911, 1.911, 1.919, 1.929, 1.93]}, "ωB97M-V_chemical_potential_less_that_with_no_outer_waters_kJ_per_mol": -47.6}]}, {"species": "C₄H₆O₅", "spin": "singlet", "the_ligands'_movable_protons_are_on": {"alcohol O": 1, "carboxyl O (like atom 4)": 1, "carboxyl O (like atom 2)": 1}, "most_positive_proton": {"on": "O", "ωB97M-V_charge_e": 0.433, "B3LYP-D4_bond_length_Å": 0.977}, "ωB97M-V_most_negative_donor's_charge_e": -0.63, "ωB97M-V_levels_eV": {"highest filled": -10.602, "lowest empty": 0.84}, "ωB97M-V_dipole_D": 5.03, "ωB97M-V_SMD_solvation_energy_kJ_per_mol": -75.2, "CCSD_T1_diagnostic": 0.0148, "B3LYP-D4_zero_point_energy_kJ_per_mol": 286.2, "symmetry_number": 1, "searched": {"relaxations by the learned potential": 220, "constitutions ranked by DFT": 2, "forms that DFT began to relax": 5}, "its_clusters_with_outer_waters": [{"hydrogen_bonds_given_to_the_outer_waters": 3, "hydrogen_bonds_taken_from_them": 4, "ωB97M-V_charge_on_them_e": 0.13, "ωB97M-V_chemical_potential_less_that_with_no_outer_waters_kJ_per_mol": -12.7}, {"hydrogen_bonds_given_to_the_outer_waters": 2, "hydrogen_bonds_taken_from_them": 4, "ωB97M-V_charge_on_them_e": 0.09, "ωB97M-V_chemical_potential_less_that_with_no_outer_waters_kJ_per_mol": -6.0}, {"hydrogen_bonds_given_to_the_outer_waters": 3, "hydrogen_bonds_taken_from_them": 6, "ωB97M-V_charge_on_them_e": 0.03, "ωB97M-V_chemical_potential_less_that_with_no_outer_waters_kJ_per_mol": -4.9}]}, {"species": "[Ge(C₄H₃O₅)(OH)₃]²⁻", "spin": "singlet", "coordination_number": 5, "shape": "trigonal bipyramidal", "opposite_each_other": ["OH and carboxyl O (like atom 2) of C₄H₃O₅"], "bonds_to_the_centre": [{"donor": "alcohol O of C₄H₃O₅", "B3LYP-D4_lengths_Å": [1.825], "ωB97M-V_bond_orders": [0.67]}, {"donor": "carboxyl O (like atom 2) of C₄H₃O₅", "B3LYP-D4_lengths_Å": [2.058], "ωB97M-V_bond_orders": [0.38]}, {"donor": "OH", "B3LYP-D4_lengths_Å": [1.8, 1.804, 1.836], "ωB97M-V_bond_orders": [0.72, 0.72, 0.65]}], "ωB97M-V_charges_e": {"Ge": 1.71, "C₄H₃O₅": -2.15, "OH, on average": -0.52}, "most_positive_proton": {"on": "O", "ωB97M-V_charge_e": 0.402, "B3LYP-D4_bond_length_Å": 0.969}, "ωB97M-V_levels_eV": {"highest filled": -9.545, "lowest empty": 0.842}, "ωB97M-V_dipole_D": 8.78, "ωB97M-V_SMD_solvation_energy_kJ_per_mol": -790.9, "CCSD_T1_diagnostic": 0.0157, "B3LYP-D4_zero_point_energy_kJ_per_mol": 307.9, "symmetry_number": 1, "searched": {"relaxations by the learned potential": 264, "constitutions ranked by DFT": 32, "forms that DFT began to relax": 9}, "other_forms": [{"form": "[Ge(C₄H₃O₅)(OH)₃(H₂O)]²⁻", "spin": "singlet", "shape": "octahedral", "donors": {"alcohol O of C₄H₃O₅": 1, "carboxyl O (like atom 2) of C₄H₃O₅": 1, "OH": 3, "H₂O": 1}, "free_energy_above_it_with_no_outer_waters_kJ_per_mol": {"ωB97M-V": 22.6, "PBE0-D3(BJ)": 26.4, "r²SCAN-D4": 18.9, "LC-ωPBE-D3(BJ)": 28.5}}], "B3LYP-D4_harmonic_wavenumbers_cm⁻¹": "25 68 100 107 136 146 185 211 240 248 262 276 298 302 350 363 414 516 565 580 601 611 627 651 668 669 713 847 867 901 925 949 963 1049 1096 1112 1206 1283 1321 1334 1388 1405 1432 1566 1662 3033 3056 3116 3428 3800 3808", "B3LYP-D4_atoms_Å": "Ge 0.000 0.000 0.000; O 1.267 0.895 0.962; C 2.580 0.964 0.435; C 3.579 0.218 1.321; C 3.329 -1.289 1.473; O 2.876 -1.920 0.469; O 3.623 -1.819 2.576; C 2.591 0.488 -1.023; O 3.621 0.546 -1.706; O 1.449 0.085 -1.460; H 2.888 2.025 0.400; H 4.589 0.340 0.895; H 3.595 0.688 2.315; O 0.156 -1.792 0.069; O -1.113 0.662 -1.257; O -1.308 0.242 1.266; H 1.119 -1.993 0.140; H -0.644 0.739 -2.101; H -0.995 -0.041 2.137", "forms_compared_with_outer_waters": {"about": "Each is from its own search, and as DFT left it. Their free energies are by ωB97M-V and the learned potential's vibrations, and are unsure by about 10 kJ/mol. ", "forms": [{"form": "[Ge(C₄H₃O₅)(OH)₃]²⁻", "spin": "singlet", "shape": "trigonal bipyramidal", "donors": {"alcohol O of C₄H₃O₅": 1, "carboxyl O (like atom 2) of C₄H₃O₅": 1, "OH": 3}, "free_energy_kJ_per_mol": 0}, {"form": "[Ge(C₄H₃O₅)(OH)₃(H₂O)]²⁻", "spin": "singlet", "shape": "octahedral", "donors": {"alcohol O of C₄H₃O₅": 1, "carboxyl O (like atom 2) of C₄H₃O₅": 1, "OH": 3, "H₂O": 1}, "free_energy_kJ_per_mol": 15}]}, "its_clusters_with_outer_waters": [{"hydrogen_bonds_given_to_the_outer_waters": 2, "hydrogen_bonds_taken_from_them": 9, "ωB97M-V_charge_on_them_e": -0.52, "B3LYP-D4_bonds_to_the_centre_Å": {"alcohol O of C₄H₃O₅": [1.832], "carboxyl O (like atom 2) of C₄H₃O₅": [2.063], "OH": [1.795, 1.808, 1.819]}, "ωB97M-V_chemical_potential_less_that_with_no_outer_waters_kJ_per_mol": -24.9}], "the_first_cluster's_B3LYP-D4_atoms_Å": "Ge 0.000 0.000 0.000; O 1.015 0.796 1.301; C 2.398 1.003 1.070; C 3.240 0.168 2.039; C 2.979 -1.332 1.916; O 3.031 -1.843 0.764; O 2.727 -1.978 2.977; C 2.710 0.725 -0.401; O 3.827 0.994 -0.885; O 1.738 0.256 -1.081; H 2.631 2.068 1.239; H 4.307 0.347 1.831; H 3.037 0.504 3.064; O 0.244 -1.785 -0.161; O -0.816 0.878 -1.336; O -1.524 -0.027 0.993; H 1.202 -1.976 -0.121; H -0.220 1.099 -2.094; H -1.420 -0.519 1.846; O -2.609 2.374 1.709; H -2.472 2.867 0.870; H -2.273 1.470 1.476; O -1.398 -1.483 3.315; H -1.199 -2.317 2.826; H -0.580 -1.294 3.839; O 0.886 -0.964 4.762; H 0.943 0.015 4.862; H 1.618 -1.226 4.156; O 3.324 1.534 -3.558; H 3.766 2.370 -3.770; H 3.587 1.333 -2.627; O 0.893 1.792 5.109; H 0.463 2.200 4.312; H 0.320 2.026 5.855; O -0.066 2.808 2.780; H -1.020 2.760 2.542; H 0.333 2.095 2.225; O 2.849 -4.543 0.322; H 2.937 -3.568 0.462; H 2.439 -4.832 1.158; O -0.746 -3.616 1.680; H -0.414 -2.986 0.998; H 0.068 -3.965 2.112; O -1.908 3.350 -0.834; H -1.161 3.962 -0.763; H -1.494 2.469 -1.016; O 1.624 -4.421 2.889; H 1.604 -4.777 3.789; H 2.073 -3.532 2.953; O 0.557 1.677 -3.587; H 0.313 2.602 -3.744; H 1.545 1.671 -3.571; O 5.715 2.454 0.506; H 5.033 1.928 0.025; H 6.039 3.090 -0.149"}], "run_times": ["a search by a learned potential (OrbMol-v2, with a cheap continuum), with single points by B3LYP-D4 in C-PCM water in PySCF, 2 runs (3 to 13 atoms): 18 to 113 s each on 8 vCPUs (AMD EPYC).", "relaxation of the likeliest forms by B3LYP-D4 in C-PCM water, in PySCF, 3 runs (13 to 22 atoms): 127 to 717 s each on 8 vCPUs (AMD EPYC, Intel Xeon).", "a search by a learned potential (OrbMol-v2, with a cheap continuum), with single points and forces by B3LYP-D4 in C-PCM water in PySCF (13 atoms): 103 s on 8 vCPUs (Intel Xeon).", "relaxation of the likeliest forms by B3LYP-D4 in C-PCM water, in PySCF (3 atoms): 17 s on 4 vCPUs (AMD EPYC).", "vibrations by B3LYP-D4 in C-PCM water, in PySCF (3 atoms): 5 s on 4 vCPUs (AMD EPYC).", "def2-TZVPD single points in PySCF, in four functionals in SMD water, and in ωB97M-V also in C-PCM and a vacuum, 10 runs (3 to 19 atoms): 11 to 754 s each on 4 vCPUs (AMD EPYC, Intel Xeon).", "vibrations by B3LYP-D4 in C-PCM water, in PySCF, 4 runs (13 to 22 atoms): 119 to 748 s each on 16 vCPUs (AMD EPYC, Intel Xeon).", "a search of outer waters by a learned potential (OrbMol-v2, with a cheap continuum), 8 runs (49 to 58 atoms): 556 to 1,513 s each on 32 vCPUs (AMD EPYC, Intel Xeon).", "relaxation with outer waters by B3LYP-D4 in C-PCM water, in PySCF, 7 runs (49 to 55 atoms): 525 to 916 s each on 16 vCPUs (AMD EPYC, Intel Xeon).", "vibrations with outer waters by B3LYP-D4 in C-PCM water, in PySCF, 15 runs (49 to 55 atoms): 1,261 to 3,468 s each on 32 vCPUs (AMD EPYC, Intel Xeon).", "def2-TZVPD single points in PySCF, in three functionals in SMD water, 6 runs (49 to 51 atoms): 850 to 992 s each on 16 vCPUs (AMD EPYC, Intel Xeon).", "a search by a learned potential (OrbMol-v2, with a cheap continuum), with single points by B3LYP-D4 in C-PCM water in PySCF (15 atoms): 135 s on 16 vCPUs (AMD EPYC).", "a search by a learned potential (OrbMol-v2, with a cheap continuum), with single points and forces by B3LYP-D4 in C-PCM water in PySCF (25 atoms): 651 s on 16 vCPUs (Intel Xeon).", "def2-TZVPD single points in PySCF, in four functionals in SMD water, and in ωB97M-V also in C-PCM and a vacuum, 2 runs (22 atoms): 670 to 677 s each on 8 vCPUs (AMD EPYC).", "a search for forms with more bound waters by a learned potential (OrbMol-v2, with a cheap continuum), with single points by B3LYP-D4 in C-PCM water in PySCF (22 atoms): 64 s on 8 vCPUs (Intel Xeon).", "def2-TZVPD single points in PySCF, in three functionals in SMD water, 2 runs (55 to 58 atoms): 731 to 1,010 s each on 32 vCPUs (AMD EPYC).", "relaxation with outer waters by B3LYP-D4 in C-PCM water, in PySCF (58 atoms): 659 s on 32 vCPUs (AMD EPYC)."]}